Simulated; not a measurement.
{"formula": "CuZnSnO4", "space_group": "Imma", "property": "phonon spectrum", "method": {"name": "harmonic phonons by finite displacements in r²SCAN", "program": "The DFT code for the forces and phonopy 4.13 for the interpolation, with our own scripts for the force constants and sums", "known_error": "In our tests of r²SCAN on magnetic insulators, mostly with a U, the highest optical frequency at Γ, without any longitudinal shift, was typically 1% from the measured one and at worst 35% (17 crystals), and the entropy, which lacks the spins' part, up to 22% too low (4)."}, "notes": ["The force constants are from frozen waves at 6 distinct wavevectors, on a superlattice that is at least 11 Å across.", "Its magnetic state has less symmetry than its space group, as has any distortion that comes with it, which can split modes, and where it makes two kinds of one named point, the softer is listed.", "The LO–TO splitting is from Born charges and ε∞ found by perturbation theory with PBEsol+U, on the crystal as relaxed in PBEsol+U, with a U of 7 eV on Cu, so the longitudinal modes and the highest frequency are less sure than the rest.", "The optical frequencies at Γ are without the shift of the longitudinal modes.", "The sums over the modes are given whether or not the crystal survives to each temperature, and leave out anharmonicity, thermal expansion and the spins' part.", "An instability between the calculated wavevectors could be missed, as could a weak one to a uniform strain.", "The Debye temperature is that of a Debye spectrum with the same mean frequency, and can lie far from the usual one, which rests on the sound waves.", "The dispersion's lines are in the reciprocal axes of the conventional cell, and run from Γ up to the wave that doubles the primitive cell. A point with * is interpolated, which is least sure for the lowest branches, and can make a real mode imaginary. At ζ = 0 the longitudinal modes have their shift for that direction. The moments make some equivalent directions unlike. Each line is only one of those, and its indices don't say which.", "Wavevectors q are in the reciprocal axes of the conventional cell.", "The values leave out spin–orbit coupling.", "The remaining notes are on the crystal's structure and ground state.", "r²SCAN can choose the wrong magnetic order, or give one to a crystal that really has none."], "caution": "The crystal's structure or ground state is in some doubt; see the notes after the results.", "values": {"has_imaginary_modes": false, "highest_frequency_cm-1": 660, "optical_frequencies_at_gamma_cm-1": [90, 118, 126, 135, 153, 155, 158, 160, 172, 184, 207, 224, 259, 266, 291, 298, 303, 304, 316, 346, 362, 419, 429, 431, 434, 440, 463, 465, 492, 516, 523, 524, 530, 537, 546, 550, 592, 651, 659], "highest_longitudinal_frequency_at_gamma_cm-1": 660, "frequencies_at_zone_boundary_cm-1": {"q = (1/2, 0, 1/2)": [65, 73, 113, 114, 125, 130, 134, 149, 153, 160, 172, 179, 184, 216, 227, 244, 256, 285, 303, 306, 321, 347, 370, 370, 418, 423, 426, 472, 479, 485, 486, 494, 495, 510, 528, 532, 555, 581, 593, 614, 641, 646], "q = (0, 1/2, 1/2)": [79, 88, 91, 93, 94, 135, 152, 166, 168, 171, 185, 185, 197, 206, 225, 238, 239, 282, 297, 300, 311, 324, 325, 418, 424, 451, 455, 458, 476, 490, 495, 499, 506, 515, 523, 525, 535, 541, 599, 604, 653, 656], "q = (0, 0, 1)": [85, 89, 103, 103, 133, 140, 149, 153, 161, 166, 175, 176, 178, 201, 212, 227, 285, 289, 299, 300, 318, 320, 364, 415, 419, 436, 442, 464, 479, 487, 500, 501, 501, 515, 526, 536, 540, 564, 582, 584, 655, 657], "q = (1/2, 1/2, 0)": [101, 101, 106, 106, 141, 144, 150, 152, 160, 160, 182, 182, 207, 208, 234, 234, 249, 250, 295, 296, 310, 310, 402, 404, 439, 440, 457, 458, 471, 475, 501, 502, 509, 513, 528, 529, 565, 566, 610, 611, 626, 627]}, "dispersion_cm-1": {"(ζ, 0, 0)": {"ζ = 0": [0, 0, 0, 92, 118, 126, 135, 153, 155, 158, 169, 172, 184, 207, 230, 259, 266, 291, 298, 303, 304, 316, 346, 362, 419, 429, 434, 440, 463, 465, 472, 492, 516, 523, 524, 530, 546, 550, 592, 624, 651, 659], "ζ = 1/2*": [71, 90, 107, 114, 130, 131, 134, 135, 148, 159, 168, 178, 187, 223, 239, 243, 246, 283, 305, 308, 319, 347, 368, 373, 419, 422, 429, 461, 482, 483, 486, 491, 505, 512, 522, 537, 552, 581, 593, 616, 640, 643], "ζ = 1": [85, 89, 103, 103, 133, 140, 149, 153, 161, 166, 175, 176, 178, 201, 212, 227, 285, 289, 299, 300, 318, 320, 364, 415, 419, 436, 442, 464, 479, 487, 500, 501, 501, 515, 526, 536, 540, 564, 582, 584, 655, 657]}, "(0, ζ, 0)": {"ζ = 0": [0, 0, 0, 90, 119, 126, 136, 153, 155, 158, 160, 172, 184, 207, 224, 266, 267, 291, 298, 303, 304, 316, 346, 362, 419, 429, 431, 440, 463, 465, 487, 516, 523, 524, 530, 537, 546, 550, 592, 598, 651, 659], "ζ = 1/2*": [74, 89, 91, 101, 111, 134, 140, 161, 168, 169, 176, 188, 198, 214, 223, 239, 240, 288, 291, 292, 316, 326, 327, 415, 425, 446, 450, 468, 468, 490, 497, 499, 514, 518, 520, 526, 536, 543, 598, 599, 651, 657], "ζ = 1": [85, 89, 103, 103, 133, 140, 149, 153, 161, 166, 175, 176, 178, 201, 212, 227, 285, 289, 299, 300, 318, 320, 364, 415, 419, 436, 442, 464, 479, 487, 500, 501, 501, 515, 526, 536, 540, 564, 582, 584, 655, 657]}, "(0, 0, ζ)": {"ζ = 0": [0, 0, 0, 90, 118, 126, 135, 153, 155, 158, 160, 172, 188, 207, 224, 259, 266, 298, 303, 304, 316, 328, 362, 411, 419, 429, 431, 434, 440, 463, 465, 492, 516, 523, 524, 537, 546, 550, 592, 601, 657, 660], "ζ = 1/2*": [51, 59, 93, 96, 125, 131, 133, 151, 159, 160, 160, 178, 189, 204, 215, 247, 279, 290, 301, 305, 317, 322, 364, 414, 416, 433, 435, 452, 453, 473, 489, 495, 514, 516, 521, 539, 542, 555, 589, 593, 657, 659], "ζ = 1": [85, 89, 103, 103, 133, 140, 149, 153, 161, 166, 175, 176, 178, 201, 212, 227, 285, 289, 299, 300, 318, 320, 364, 415, 419, 436, 442, 464, 479, 487, 500, 501, 501, 515, 526, 536, 540, 564, 582, 584, 655, 657]}}, "density_of_states": {"bin_width_cm-1": 40, "percent_of_modes": [0, 2, 8, 11, 9, 7, 4, 10, 3, 2, 6, 8, 10, 9, 4, 3, 3]}, "mean_frequency_cm-1": 342, "mean_frequency_by_element_cm-1": {"Cu": 209, "Zn": 176, "Sn": 211, "O": 450}, "debye_temperature_of_the_mean_frequency_K": 657, "widest_gap_cm-1": 0, "zero_point_energy_meV_per_atom": 63.7, "vibrational_free_energy_meV_per_atom": {"50 K": 64, "100 K": 62, "200 K": 53, "298 K": 36, "600 K": -51, "1000 K": -223}, "vibrational_entropy_J_per_K_mol_atoms": {"50 K": 1.1, "100 K": 4.7, "200 K": 12.7, "298 K": 19.7, "600 K": 34.9, "1000 K": 47.1}, "isochoric_heat_capacity_J_per_K_mol_atoms": {"50 K": 2.8, "100 K": 7.9, "200 K": 15.4, "298 K": 19.4, "600 K": 23.3, "1000 K": 24.3}, "isochoric_specific_heat_at_298_K_J_per_g_K": 0.437, "mean_on_site_force_constant_N_per_m": {"Cu": 205, "Zn": 143, "Sn": 433, "O": 208}, "rms_displacement_along_one_axis_at_298_K_Å": {"Cu": 0.075, "Zn": 0.078, "Sn": 0.062, "O": 0.076}, "rms_displacement_along_one_axis_at_0_K_Å": {"Cu": 0.04, "Zn": 0.041, "Sn": 0.031, "O": 0.053}, "rms_displacement_by_axis_at_298_K_Å": {"Cu": {"a": 0.072, "b": 0.069, "c": 0.083}, "Zn": {"a": 0.076, "b": 0.079, "c": 0.078}, "Sn": {"a": 0.068, "b": 0.053, "c": 0.065}, "O": {"a": 0.075, "b": 0.071, "c": 0.082}}}, "structure": {"cell": {"a": 5.798, "b": 6.123, "c": 9.111}, "sites": [["Cu", "4c", 0.25, 0.25, 0.25], ["Zn", "4e", 0, 0.25, 0.653], ["Sn", "4a", 0, 0, 0], ["O", "8h", 0, 0.0292, 0.2283], ["O", "8i", 0.2371, 0.25, 0.9851]], "relaxed_in": "r²SCAN", "starting_structure": "a calculated one from the Alexandria database"}, "ground_state": {"method": "r²SCAN", "program": "dft", "energy_above_hull_meV_per_atom": 40, "magnetic_order": "antiferromagnetic"}, "notes_on_the_results": {"notes": ["The zone's boundary is listed only where a wave doubles the cell. The softest mode there has 48% of its kinetic energy on Sn, 20% on Zn, 17% on Cu and 15% on O. Cu moves furthest.", "The spectrum has no gap wider than 6 cm⁻¹.", "The forces are those of its calculated antiferromagnetic order at 0 K.", "The remaining notes are on the crystal's structure and ground state.", "Without a U, the gap in r²SCAN of a compound with moments on an open d shell can be several times too narrow."]}, "run_times": {"this_property": ["r²SCAN single point, 195 runs (spin-polarised): from 28 s (28 atoms, 96 k-points) to 3.3 min (56 atoms, 48 k-points) on 16 vCPUs, summing to 4.6 h.", "PBEsol+U single point, 2 runs (28 atoms, 30 k-points, spin-polarised): 22 to 31 s each on 4 vCPUs.", "PBEsol+U single point (28 atoms, 147 k-points, spin-polarised): 42 s on 16 vCPUs (AMD EPYC).", "PBEsol+U search for the lowest filling of the orbitals (28 atoms, 8 k-points, spin-polarised, light settings): 26 s on 4 vCPUs (AMD EPYC).", "PBEsol+U relaxation (28 atoms, 30 k-points, spin-polarised, 6 steps): 20 s on 16 vCPUs (AMD EPYC).", "PBEsol+U single point with band energies, 2 runs (28 atoms, 147 k-points, spin-polarised): 41 s (bands at 10 k-points) and 64 s (bands at 77 k-points) on 16 vCPUs (AMD EPYC).", "PBEsol+U DFPT permittivity and Born charges with their ground state (28 atoms, 63 k-points, further k-points of its own for the field's response, spin-polarised): 2.9 min on 16 vCPUs (AMD EPYC).", "phonopy, phonon spectrum and thermal properties from given force constants (14 atoms): 22 s on 4 vCPUs (Intel Xeon).", "phonopy, phonon density of states from given force constants (14 atoms): 10 s on 4 vCPUs (Intel Xeon).", "phonopy, phonon dispersion from given force constants (14 atoms): 2 s on 4 vCPUs (Intel Xeon).", "Together these used 75 vCPU-hours."]}}